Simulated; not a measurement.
{"formula": "LaRhP", "space_group": "I4_1md", "property": "relaxed structure and formation energy", "method": {"name": "r²SCAN", "program": "dft", "known_error": "On compounds other than oxides and halides in our tests, it missed measured formation enthalpies by 0.06 eV per atom and volumes by 1.6% on average. Its competing phases and elements may have used any of our builds. Put on one zero, their energies agreed within 0.13 meV per atom in nine of ten, but about one magnetic run in fifty ended in another state."}, "notes": ["A learned potential took the relaxation's first steps, and DFT finished it. No distortion of lower symmetry was looked for, except any that an order of spins or orbitals brings, so the crystal may be unstable against one.", "The hull is built from a list of measured and predicted phases of these elements, in the same method. Most of those were relaxed by a learned potential and then loosely by DFT, which in a few left the potential's cell as it was.", "In our tests the cohesive energies of 22 transition metals missed by 0.4 eV per atom on average, and a compound carries its elements' errors in proportion.", "The states at the Fermi level are averaged over about 0.1 eV.", "The formation energy is relative to double hcp La, fcc Rh and black P (measured enthalpies usually start from red P or else from white P, which lies higher)."], "structure": {"cell": {"a": 4.145, "c": 14.354}, "sites": [["La", "4a", 0, 0, 0], ["Rh", "4a", 0, 0, 0.4126], ["P", "4a", 0, 0, 0.5798]], "relaxed_in": "r²SCAN", "before_relaxation": {"source": "a calculated one from the Materials Project", "space_group": "I4_1md", "cell": {"a": 4.14, "c": 14.367}, "sites": [["La", "4a", 0, 0, 0], ["Rh", "4a", 0, 0, 0.4129], ["P", "4a", 0, 0, 0.5798]]}}, "values": {"formation_energy_eV_per_atom": -1.399, "energy_above_hull_meV_per_atom": 0, "cohesive_energy_eV_per_atom": 5.65, "band_gap_eV": 0.0, "states_at_fermi_level_per_eV_per_atom": 0.5, "unenhanced_sommerfeld_coefficient_mJ_per_K2_per_mol_of_atoms": 1.18, "density_g_per_cm3": 7.35, "volume_Å3_per_atom": 20.55, "magnetic_order": "none", "dimensions_of_bonding": 3, "is_polar": true, "nearest_neighbours_Å": {"Rh–P": 2.39, "La–Rh": 3.12}, "neighbours": {"La": "6 Rh (2 at 3.12 and 4 at 3.19 Å) and 6 P (4 at 3.15 and 2 at 3.20 Å) [LaP₆ trigonal prism]", "Rh": "3 P (2 at 2.39 and 1 at 2.40 Å) and 6 La (2 at 3.12 and 4 at 3.19 Å) [RhP₃ trigonal plane]", "P": "3 Rh (2 at 2.39 and 1 at 2.40 Å) and 6 La (4 at 3.15 and 2 at 3.20 Å)"}, "lowest_mixture_of_other_formulas": [{"formula": "LaRh2P", "space_group": "Cmcm", "share_of_atoms": 0.667, "formation_energy_eV_per_atom": -1.157, "structure_is_from": "OQMD"}, {"formula": "LaP", "space_group": "Fm-3m", "share_of_atoms": 0.333, "formation_energy_eV_per_atom": -1.823, "structure_is_from": "the Materials Project"}], "energy_above_that_mixture_meV_per_atom": -20}, "measured": ["The measured superconducting critical temperature is 2.5 K (quoted by Inohara et al., arXiv:1608.05228, 2016).", "Measured: band gap 0 eV (a metal, no gap)."], "notes_on_the_results": {"notes": ["Through its 6 P, La shares faces with 2 La, edges with 6 La and 6 Rh, and corners with 12 La (La–P–La 135 to 137°) and 6 Rh. Through its 3 P, Rh shares edges with 6 La, and corners with 6 La and 6 Rh (Rh–P–Rh 120°).", "Another structure of this formula, one built by analogy with a form of LaRhSb, in space group P6_3/mmc, lies 22 meV per atom above the crystal.", "The relaxed crystal is itself among the listed phases, one from the Materials Project, and the Materials Project or the COD lists a sample in its space group.", "No lower state came from starting with parallel or opposed spins."]}, "run_times": {"relaxation_and_ground_state": ["r²SCAN single point, 8 runs (6 atoms): from 5 s (72 k-points, spin-polarised) to 13 s (243 k-points, spin-polarised, light settings) on 4 vCPUs (AMD EPYC), summing to 67 s.", "r²SCAN single point, 2 runs (spin-polarised, light settings): 14 s (12 atoms, 144 k-points) and 27 s (24 atoms, 72 k-points) on 16 vCPUs (AMD EPYC).", "r²SCAN relaxation (6 atoms, 400 k-points, 6 steps): 12 s on 4 vCPUs (AMD EPYC).", "r²SCAN relaxation (6 atoms, 800 k-points, 4 steps): 11 s on 16 vCPUs (AMD EPYC).", "r²SCAN single point with band energies (6 atoms, 400 k-points, bands at 172 k-points): 12 s on 4 vCPUs (AMD EPYC).", "Together these used 20 vCPU-minutes."]}}